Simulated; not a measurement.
{"formula": "Na3InBr6", "space_group": "P-31c", "property": "band gap", "method": {"name": "HSE06, without phonons or spin–orbit coupling, but for the values that name the coupling", "program": "dft"}, "notes": ["The change that spin–orbit coupling makes to the gap is from HSE06 made self-consistent with it.", "Coordinates of k are in the reciprocal axes of the conventional cell."], "values": {"band_gap_eV": 4.12, "gap_type": "direct", "valence_top_at": "Γ", "conduction_bottom_at": "Γ", "least_direct_gap_eV": 4.12, "band_gap_with_spin_orbit_eV": 3.96, "least_direct_gap_with_spin_orbit_eV": 3.96}, "structure": {"cell": {"a": 7.217, "c": 13.009}, "sites": [["Na", "2a", 0, 0, 0.25], ["Na", "4f", "1/3", "2/3", 0.5348], ["In", "2c", "1/3", "2/3", 0.25], ["Br", "12i", 0.0421, 0.3575, 0.1271]], "relaxed_in": "r²SCAN+rVV10", "starting_structure": "a guess, made by putting other elements into another crystal's structure, and relaxing or resizing it with learned potentials"}, "ground_state": {"method": "r²SCAN+rVV10", "program": "dft", "energy_above_hull_meV_per_atom": 11, "band_gap_eV": 3.43, "magnetic_order": "none"}, "notes_on_the_results": {"notes": ["The valence bands are as high at a point near k = (0.61, −0.28, 0.08), to within 0.01 eV."], "on_the_method": {"known_error": "In our tests on ten ionic halides to which it gave 4 to 6 eV, HSE06 was 1.1 to 2.6 eV narrower than the measured band gap."}}, "run_times": {"this_property": ["HSE06 single point with band energies (20 atoms, 12 k-points, bands at 4 k-points): 47 s on 16 vCPUs (AMD EPYC).", "r²SCAN+SOC single point with band energies (20 atoms, 12 k-points, with a search for the band edges over many further k-points): 24 s on 16 vCPUs (AMD EPYC).", "HSE06+SOC single point with band energies (20 atoms, 12 k-points, bands at 2 k-points): 2.0 min on 32 vCPUs (AMD EPYC).", "r²SCAN single point, 2 runs (20 atoms): 12 s (32 k-points) and 15 s (75 k-points) on 4 vCPUs (AMD EPYC).", "r²SCAN single point with band energies, 2 runs (20 atoms, 32 k-points): 10 s (bands at 25 k-points) and 11 s (bands at 28 k-points) on 16 vCPUs (AMD EPYC).", "Together these used 90 vCPU-minutes."]}}